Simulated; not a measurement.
{"fragment": "cyclo[CCH(O)CCHCHCH]", "formula": "C6H4O", "face": "Mo(111)", "about": "Part of a network of reactions for the thermal atomic layer deposition of Mo on itself. The slab was cut from the crystal at rev-vdW-DF2's lattice (a = 3.149 Å), and is 9.7 Å thick, with its lowest 50% of atoms held. In rev-vdW-DF2 its surface energy is 8% above that of the lowest face that was tried, (110). In rev-vdW-DF2's tests of this slab with Cl, CO and an adatom, a finer k-mesh than the energies' moved an energy of adsorption by up to 0.03 eV (1.5%), a wider cell (where the site was the same) by 0.010 eV (0.6%), and more held layers by 0.06 eV (3.7%), where the percentages are of those energies' mean size.", "method": "Plane-wave PAW DFT. rev-vdW-DF2 made the structures and vibrations, from starts that learned potentials proposed, and r²SCAN+rVV10, optB88-vdW and RPBE are single points on those structures. optB88-vdW is close kin to rev-vdW-DF2, so their agreement shows little, and RPBE has no dispersion, so it binds large fragments too weakly. A star marks what is adsorbed. Each fragment is alone in its cell on a clean face, where a film that grows is crowded and rough. Energies are electronic, with no zero-point energy unless they say so. The slab is Mo84, with its lowest 42 atoms held, in a cell of 1.20 nm² by 25 Å, with a dipole correction. Its k-mesh is 2×2 shifted for structures and 3×3 shifted for energies, which are extrapolated from a Gaussian smearing of 0.2 eV. Each energy had a search for lower electronic states. rev-vdW-DF2's also tested for a magnet, and the other methods have spin only where it found one. Free molecules and solids were relaxed in rev-vdW-DF2 too, in cells and meshes of their own, and each method has one cutoff for them and the slab. Atoms count as bonded within 1.22 times the sum of their covalent radii plus 0.1 Å, and hollows of different stacking aren't told apart. Wavenumbers are with the slab held still, so by the reduced mass the stretch of a bond to one of its atoms is too low, by up to about half where that atom is much the lighter.", "search": "The learned potential PET-MAD relaxed 112 starts, which were made by docking it at random sites. It then tried 96 changes to the lowest. Another learned potential relaxed 144 more starts. DFT relaxed 3 of the proposed structures.", "known_errors": ["Against 9 binding energies of H, O and small molecules on Ru, Rh and Ir, derived from measurements, the mean absolute error was 0.33 eV (29% of the mean size) in rev-vdW-DF2, 0.49 (43%) in r²SCAN+rVV10, 0.33 (29%) in optB88-vdW and 0.29 (25%) in RPBE. In rev-vdW-DF2, all of them were too strong. RPBE's error is mostly that of NH₃ and two alkanes, which it binds too weakly or not at all. In rev-vdW-DF2, 7 differences between them of over 0.2 eV (0.61 on average) were 25% off, and 100% had the right sign. So rev-vdW-DF2 missed our pass mark (0.2 eV and 25%, with differences under 50% off and 85% right in sign). Trends between faces are barely tested. No measured case had a halogen, a precursor or a large ligand, or was on Mo or a compound.", "A random 75 early fragments were searched again, about three times as hard and from another seed. In rev-vdW-DF2 that found a state over 0.1 eV lower (3% of a mean formation energy) in 6 of them, by at most 0.8 eV. The larger ones among them had had about 50 to 65 starts on PET-MAD, where later ones have 112."], "first_starts_that_became_something_else_on_PET-MAD": {"cyclo[C(CHO)CCHCHCH]*": 17, "cyclo[C(O)CCHCHCHC]* + H*": 9, "cyclo[CCCH(O)CCHCH]* + H*": 6, "[O][CH]1[C]2[CH][CH][CH][C]21*": 2, "others": 6}, "formation_energy_eV": {"reaction": "H2O(g) + 6 CH4(g) → cyclo[CCH(O)CCHCHCH]* + 11 H2(g)", "rev-vdW-DF2": 4.97, "r²SCAN+rVV10": 5.65, "optB88-vdW": 5.01, "RPBE": 7.4, "range": "2.43 eV, 42% of their mean size (0.68 eV without RPBE)", "signs": "agree"}, "in_rev-vdW-DF2": {"bonded": "O to 2 Mo; C to 3 Mo (×2); C to 1 Mo (×3)", "bonds_to_the_slab_Å": {"O1–Mo(s)": [2.12, 2.15], "C4–Mo(s)": [2.3, 2.33, 2.5], "C5–Mo(s)": [2.34], "C7–Mo(s)": [2.35], "C9–Mo(s)": [2.3], "C11–Mo(s)": [2.25, 2.39, 2.46]}, "own_bonds_Å": {"O1–C2": 1.44, "C2–C4": 1.54, "C4–C5": 1.45, "C5–C7": 1.44, "C7–C9": 1.43, "C2–C11": 1.53, "C9–C11": 1.44}, "bader_charge_e": -2.03, "bader_charges_e": {"O1": -1.1, "C2": 0.47, "C4": -0.54, "C5": -0.16, "C7": -0.14, "C9": -0.15, "C11": -0.54}, "work_function_eV": {"clean": 4.27, "with_it": 4.07}, "d_band_centre_of_the_bonded_atoms_when_clean_eV": -0.15, "largest_move_of_a_slab_atom_Å": 0.22, "wavenumbers_cm-1": "126 151 200 277 297 328 374 412 448 472 534 567 604 726 769 803 833 936 948 973 983 1046 1145 1158 1196 1294 1296 1354 1360 2892 3021 3052 3095", "structure_Å": "O1 0.00 0.00 1.18; C2 1.36 0.00 1.68; H3 1.26 0.05 2.78; C4 2.30 1.14 1.23; C5 3.52 1.04 2.00; H6 4.14 1.93 2.19; C7 3.95 -0.22 2.53; H8 4.85 -0.28 3.15; C9 3.30 -1.42 2.08; H10 3.76 -2.39 2.27; C11 2.11 -1.27 1.27; Mo(s) -0.91 0.59 -0.67; Mo(s) 0.03 -1.81 0.07; Mo(s) 3.29 2.04 -0.68; Mo(s) 4.02 -0.34 0.18; Mo(s) 0.85 2.49 0.06; Mo(s) 2.44 -2.36 -0.67"}, "run_times": ["a search for a fragment's poses with the learned potential PET-MAD (95 atoms): 1,153 s on 16 vCPUs (Intel Xeon).", "relaxations with a learned potential, and not DFT (95 atoms): 31 s on one shared H100.", "rev-vdW-DF2 relaxation of a slab, 4 runs (84 to 95 atoms): 71 to 268 s each on 16 vCPUs (AMD EPYC, Intel Xeon).", "rev-vdW-DF2 single point on a slab, with a search for lower electronic states, 3 runs (84 to 95 atoms): 55 to 1,596 s each on 16 vCPUs (AMD EPYC, Intel Xeon).", "r²SCAN+rVV10 single point on a slab, with a search for lower electronic states, 2 runs (84 to 95 atoms): 183 to 475 s each on 16 vCPUs (AMD EPYC).", "optB88-vdW single point on a slab, with a search for lower electronic states, 2 runs (84 to 95 atoms): 54 to 81 s each on 16 vCPUs (AMD EPYC, Intel Xeon).", "RPBE single point on a slab, with a search for lower electronic states, 2 runs (84 to 95 atoms): 66 to 168 s each on 16 vCPUs (AMD EPYC, Intel Xeon).", "rev-vdW-DF2 force constants of an adsorbate by finite differences in the DFT code, 2 runs (95 atoms): 801 to 1,336 s each on 16 vCPUs (AMD EPYC)."]}